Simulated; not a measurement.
{"defect": "Ga in place of Hf", "place": "1.0 Å into the amorphous HfO₂ from interface 1, amorphous InGaZn₄O₇ under amorphous HfO₂", "stack": "amorphous HfO₂ on amorphous InGaZn₄O₇", "series": ["Ga on the Hf site of amorphous HfO₂ in a stack of amorphous HfO₂ on amorphous InGaZn₄O₇, by its depth at interface 1, amorphous InGaZn₄O₇ under amorphous HfO₂"], "model": "The clean cell has 263 atoms and is 11.0 × 11.0 Å in the plane. It repeats 14 Å of amorphous InGaZn₄O₇ and 12 Å of amorphous HfO₂, with no vacuum. The periodic stack has 14 Å of amorphous InGaZn₄O₇ and 12 Å of amorphous HfO₂, with two abrupt interfaces and no hydrogen. Both glasses were melted and quenched together, with walls to keep their cations from mixing, on the learned potential NEP89, and then annealed on the learned potential PET-MAD, while a restraint kept the layers from polarising along the normal. This one was chosen from 10 that r²SCAN relaxed, by their energies, gaps, built-in fields and odd coordinations. r²SCAN aged it by keeping whichever of 560 local disturbances lowered it, and relaxed its atoms and its period at a fixed area. It is one model of many possible local structures.", "method": "Plane-wave PAW DFT in our DFT code, with waves that fade out about a cutoff of 510 eV and end at 561, the one k-point (¼, ¼, ¼) and 0.01 eV of Gaussian smearing. The meta-GGA r²SCAN and the screened hybrid HSE06 each relaxed all the atoms, at a fixed lattice. The learned potential PET-MAD, which knows no charge, relaxed 44 starts near this site and proposed 14 forms. Rough neutral single points, and then the relaxed states' orbitals, suggested which charges could be stable with the Fermi level between about 0.0 and 4.1 eV on HSE06's scale below. No charge past ±4 was tried, nor past ±2 in a cell that differs from the clean one only by an O atom or an added H. r²SCAN relaxed the likeliest forms, and some that were built by rule, with the charge +1, 0 or −1. In each charge that it held, it also relaxed any new form among the lowest two that another learned potential found from those forms and 32 or more distortions. That search had two rounds, whose starts and forms are counted together, repeats included. The second had more and other distortions, and handed up to twice as many forms to r²SCAN. HSE06 relaxed the lowest of them and further starts, with the charge +1, 0 or −1. Each charge's lowest state was then solved again, in every functional, with a free spin and a search for lower electronic states. A charge counts only if it stays at the defect. Its periodic images are removed by this study's own solution of Komsa and Pasquarello's model, with a Gaussian charge and a fitted dipole between layers of calculated permittivity, lined up at the far atoms. As a check, HSE06 relaxed each state again in a cell of twice the area, without that search. A layer's band edges are calculated apart, in the same functional on a k-mesh, and lined up by the potential at its inner atoms. They are the bulk material's, and lack a thin layer's confinement, though a monolayer's are those of the lone sheet. A crystal's have r²SCAN's shift from spin–orbit coupling, which nothing else has, and a glass's lie in the tails of its bands. No energy has vibrations or temperature.", "known_errors": "Against 10 measured levels of dangling bonds at Si and SiC under SiO₂, HSE06 was 0.58 eV off on average (28% of the gap). That failed our check, as it did no better between like cases than predicting no change. On Si its +1/0 levels were on average 0.31 eV too low (28%), and its 0/−1 levels 0.13 eV too high (12%). On SiC those of a C adatom over a second-layer C, which may not be the measured centre, were 2.01 eV too high (62%). Against 46 measured levels of main-group defects in bulk crystals, placed in the middle of such stacks' channels, HSE06 gave a value for 43, and was 0.13 eV off on average (7% of the gap). That missed our marks, but beat predicting no change between like cases. Against 24 measured levels of transition metals placed likewise, HSE06 was 0.18 eV off on average (13% of the gap). That passed our check. Against 9 measured levels in insulators, which are less surely assigned, HSE06 gave a value for 7, and was 0.54 eV off on average (8% of the insulator's calculated gap), mostly too low. That missed our marks, but beat predicting no change between like cases. Against 36 measured valence offsets at insulators, HSE06 was 0.73 eV off on average (36% of their size), mostly too low. That missed our marks, but beat predicting no change between like cases. HSE06's isotropic hyperfine couplings were a median of 22% from 9 measured ones. That missed our marks, but beat predicting no change between like cases. A 4×4 k-mesh moved r²SCAN's formation energies of seven defects by up to 0.03 eV (about 1%) in a stack on Si that is 12 Å wide, and a Si vacancy's by 0.18 eV (about 5%) in one of 11 Å. The search for forms had one round unless the method says two, and it can miss a lower one, above all in a glass. After one round, a harder search put some charge over 0.1 eV lower in r²SCAN in 18 of 70 random defects, by 0.55 eV on average (19% of those formation energies) and up to 1.3. After two, a third round did so in 8 of 50 others, by 0.47 eV on average (23% of those formation energies) and up to 1.0. A state with fewer than two unpaired electrons had our DFT code's light search for lower electronic states, and its standard one lowered none of 180 such states. In 139 defects, VASP's r²SCAN levels on the same structures differed by 0.02 eV on average (0.8% of the first layer's HSE06 gap).", "notes": ["In HSE06 these atoms have left their sites in the clean stack, by up to 1.7 Å: in charge +1, O256. The energies and levels of such a charge include that rearrangement.", "In HSE06's charge +1 the stack's own anions have bonded to each other (O217–O256), which takes two holes. A level that makes such a bond may be the stack's own, and the search reaches it beside only some defects.", "In a cell of twice the area, charge +1 relaxed to other bonds, which is part of its change there.", "The defect may have further levels in its own layer's wider gap, since a charge whose orbital lies in the bands of amorphous InGaZn₄O₇ can't be kept on it here.", "A level within about 1 eV of an edge of amorphous HfO₂ may be that of a carrier which the glass traps by itself, beside the defect.", "In HSE06 the valence band of amorphous HfO₂ reaches into the gap of amorphous InGaZn₄O₇, to 0.27 eV, so a level or a Fermi level under that lies in that band."], "conventions": "Edges, levels and orbitals count from each functional's own valence edge of amorphous InGaZn₄O₇, where that layer comes nearest to the defect. A formation energy has the Fermi level there, and exchanges atoms with α-Ga and hcp Hf. A solid element has its r²SCAN structure, a dense k-mesh, and no spin unless it's Cr, Mn, Fe, Co or Ni. A hybrid's energy for a metal is a doubtful zero, as the program often warned there of an unstable state, and its search lowered Co and Ni by 0.1 to 0.3 eV an atom. Atoms keep their numbers in the clean stack. The near atoms' places count from the defect's centre, with z across the layers. Each is at its periodic image nearest that, so a bond may cross the cell's edge. An IAO charge is an atom's charge in our DFT code's intrinsic atomic orbitals. A distortion includes any shift of whole layers against each other, which so small a cell can exaggerate.", "the_site_in_the_clean_stack_in_HSE06": {"atoms": [{"atom": "Hf169", "bonds_angstrom": ["O 2.042", "O 2.096", "O 2.109", "O 2.179", "O 2.242", "O 2.256", "O 2.259"], "iao_charge": 1.57}]}, "band_edges_eV": {"HSE06": {"amorphous InGaZn₄O₇": {"valence": 0.0, "conduction": 2.47}, "amorphous HfO₂": {"valence": 0.27, "conduction": 5.82}}, "HISS": {"amorphous InGaZn₄O₇": {"valence": 0.0, "conduction": 3.4}, "amorphous HfO₂": {"valence": 0.31, "conduction": 6.67}}, "TASK": {"amorphous InGaZn₄O₇": {"valence": 0.0, "conduction": 2.25}, "amorphous HfO₂": {"valence": 0.09, "conduction": 5.4}}, "r²SCAN": {"amorphous InGaZn₄O₇": {"valence": 0.0, "conduction": 1.32}, "amorphous HfO₂": {"valence": 0.13, "conduction": 4.57}}}, "lowest held charges as the Fermi level rises through the gap of amorphous InGaZn₄O₇": {"HSE06": ["+1", "−1"], "HISS": ["+1", "−1"], "TASK": ["+1", "−1"], "r²SCAN": ["+1", "−1"]}, "charge_transition_levels": [{"charges": "+1/0", "eV": {"HSE06": 2.37, "HISS": 2.94, "TASK": 1.09, "r²SCAN": 1.22}, "against amorphous InGaZn₄O₇": {"in the gap": ["HSE06", "HISS", "TASK", "r²SCAN"]}, "in_HSE06": {"both_charges_can_be_the_lowest": false, "mass_weighted_distortion_angstrom_root_u": 22.5, "note": "The two charges differ in their bonds, so the distortion and any relaxation energy include that rebonding, which may have a barrier.", "from the edges of amorphous InGaZn₄O₇, eV": {"over_valence": 2.37, "under_conduction": 0.1}, "from the edges of amorphous HfO₂, eV": {"over_valence": 2.1, "under_conduction": 3.45}, "eV in a cell of twice the area": 2.49}}, {"charges": "+1/−1", "eV": {"HSE06": 1.45, "HISS": 1.93, "TASK": 0.45, "r²SCAN": 0.59}, "against amorphous InGaZn₄O₇": {"in the gap": ["HSE06", "HISS", "TASK", "r²SCAN"]}, "in_HSE06": {"both_charges_can_be_the_lowest": true, "mass_weighted_distortion_angstrom_root_u": 23.3, "note": "The two charges differ in their bonds, so the distortion and any relaxation energy include that rebonding, which may have a barrier.", "from the edges of amorphous InGaZn₄O₇, eV": {"over_valence": 1.45, "under_conduction": 1.02}, "from the edges of amorphous HfO₂, eV": {"over_valence": 1.18, "under_conduction": 4.37}, "eV in a cell of twice the area": 1.57}}, {"charges": "0/−1", "eV": {"HSE06": 0.53, "HISS": 0.92, "TASK": -0.19, "r²SCAN": -0.04}, "against amorphous InGaZn₄O₇": {"in the gap": ["HSE06", "HISS"], "under the valence edge": ["TASK", "r²SCAN"]}, "in_HSE06": {"both_charges_can_be_the_lowest": false, "mass_weighted_distortion_angstrom_root_u": 11.5, "note": "The two charges differ in their bonds, so the distortion and any relaxation energy include that rebonding, which may have a barrier.", "from the edges of amorphous InGaZn₄O₇, eV": {"over_valence": 0.53, "under_conduction": 1.94}, "from the edges of amorphous HfO₂, eV": {"over_valence": 0.26, "under_conduction": 5.29}, "at the fixed atoms of charge 0": {"vertical_level_eV": 2.27, "relaxation_energy_eV": 1.74}, "eV in a cell of twice the area": 0.65}}], "U = E(q+1) + E(q−1) − 2E(q), in eV, by q": {"0": {"HSE06": -1.84, "HISS": -2.02, "TASK": -1.28, "r²SCAN": -1.26}}, "charge_states": [{"charge": "+1", "formation_energy_eV": {"HSE06": 5.4, "HISS": 5.31, "r²SCAN": 6.59}, "in_HSE06": {"net_spin_moment_mu_B": 0, "atoms": [{"atom": "Ga264", "bonds_angstrom": {"O185": 1.899, "O241": 1.932, "O225": 1.934, "O91": 2.076, "O256": 2.129}, "iao_charge": 1.04}, {"atom": "O70", "bonds_angstrom": {"Hf177": 2.031, "Hf151": 2.103, "Hf157": 2.262}, "bond_angles_degrees": [100.8, 106.0, 147.9], "iao_charge": -0.8, "iao_charge_in_the_clean_stack": -0.83}, {"atom": "Hf153", "bonds_angstrom": {"O69": 2.033, "O194": 2.044, "O184": 2.056, "O115": 2.065, "O224": 2.193, "O200": 2.233, "O94": 2.553}, "iao_charge": 1.51, "iao_charge_in_the_clean_stack": 1.52}, {"atom": "O119", "bonds_angstrom": {"Hf165": 2.019, "Hf152": 2.057, "Hf180": 2.072}, "bond_angles_degrees": [98.8, 122.1, 139.1], "iao_charge": -0.75, "iao_charge_in_the_clean_stack": -0.77}, {"atom": "Hf171", "bonds_angstrom": {"O94": 1.931, "O75": 2.043, "O88": 2.053, "O248": 2.089, "O247": 2.148, "O202": 2.73}, "iao_charge": 1.53, "iao_charge_in_the_clean_stack": 1.5}, {"atom": "Hf161", "bonds_angstrom": {"O71": 2.006, "O192": 2.015, "O251": 2.053, "O219": 2.107, "O136": 2.145, "O233": 2.166}, "iao_charge": 1.51, "iao_charge_in_the_clean_stack": 1.5}, {"atom": "O256", "bonds_angstrom": {"O217": 1.455, "Ga264": 2.129, "Hf162": 2.24}, "bond_angles_degrees": [68.9, 125.0, 148.1], "iao_charge": -0.45, "iao_charge_in_the_clean_stack": -0.8}, {"atom": "Hf172", "bonds_angstrom": {"O115": 1.981, "O262": 2.048, "O139": 2.079, "O187": 2.201, "O200": 2.207, "O250": 2.267, "O71": 2.572}, "iao_charge": 1.53, "iao_charge_in_the_clean_stack": 1.54}], "new_bonds_angstrom": {"Zn50–O217": 2.2, "O82–Hf152": 2.78, "O91–Ga264": 2.08, "O94–Hf153": 2.55, "O131–Hf175": 2.52, "Hf162–O210": 2.35, "Hf171–O202": 2.73, "Hf172–O250": 2.27, "O185–Ga264": 1.9, "O217–O256": 1.46, "O225–Ga264": 1.93, "O241–Ga264": 1.93, "O256–Ga264": 2.13}, "broken_bonds_angstrom": {"O70–Hf153": 3.06, "O119–Hf171": 3.07, "Hf161–O256": 4.16, "Hf172–O251": 3.28}, "largest_move_of_a_host_atom_angstrom": {"within 5 Å": 1.66, "beyond": 0.64}, "included_correction_for_periodic_images_eV": 0.02, "near_atoms_angstrom": {"Ga264": [-0.48, -0.14, -0.03], "O256": [1.1, 1.17, -0.59], "O225": [0.33, -1.86, 0.31], "O185": [-0.78, 0.88, 1.55], "O91": [-0.3, -0.85, -1.97], "O241": [-2.3, 0.18, -0.62], "O217": [0.96, 2.33, -1.45], "O234": [-1.79, -1.69, 1.68], "Zn46": [-0.43, -2.77, -1.36], "Zn34": [1.52, -0.58, -2.76], "O78": [2.68, -1.27, -1.33], "Ga9": [-1.65, -0.01, -2.92], "Hf145": [2.33, -2.74, 0.02], "Hf176": [-2.33, -0.14, 2.77], "Zn32": [-2.76, 2.23, -0.76], "O254": [0.86, 3.51, 1.04], "Hf162": [2.53, 2.79, 0.0], "O136": [3.31, 1.51, 1.23], "O71": [2.87, -2.01, 1.82], "O262": [0.67, -2.06, 3.4], "O219": [1.97, 0.63, 3.47], "Hf161": [3.58, -0.24, 2.43], "O192": [4.93, -0.24, 0.93], "Hf172": [2.24, -3.24, 3.98], "O250": [0.67, -4.75, 3.32], "O233": [4.57, 1.46, 3.34], "O187": [2.12, -1.64, 5.49], "O251": [4.62, -0.99, 4.04], "O139": [3.3, -4.62, 2.84], "Hf165": [-2.15, -0.65, 6.35], "Hf157": [0.38, 4.96, 5.15], "O184": [2.27, 4.2, 5.37], "O115": [1.74, -4.35, 5.55], "O200": [4.05, -3.39, 5.24], "O75": [-3.41, -3.24, 5.9], "O194": [4.91, 4.84, 5.04], "Hf177": [-0.37, -4.0, 7.64], "O119": [-3.23, -0.69, 8.05], "Hf153": [3.44, -5.32, 6.19], "O70": [0.65, 5.26, 7.37], "O247": [5.47, -2.27, 6.99], "O224": [3.99, 4.04, 7.53], "O69": [3.41, -4.14, 7.84], "Hf171": [-4.07, -3.63, 7.8], "Hf152": [-5.28, -0.46, 8.06], "O248": [-2.29, -4.62, 8.25], "Hf151": [0.84, 4.4, 9.28], "O94": [-5.32, -5.04, 7.38], "Hf180": [-2.94, -0.98, 10.08], "O88": [-4.43, -2.4, 9.4], "O202": [-4.49, -5.12, 10.04]}}, "change of HSE06's formation energy in a cell of twice the area, eV": -0.14, "higher_forms_without_the_electronic_search": {"HSE06": [{"eV_higher": 0.16, "net_spin_moment_mu_B": 0, "new_bonds_angstrom": {"Zn50–O217": 2.09, "O91–Ga264": 2.14, "O131–Hf175": 2.67, "O136–Hf164": 2.71, "O136–O256": 1.48, "O185–Ga264": 1.88, "O225–Ga264": 1.91, "O234–Ga264": 2.01, "O241–Ga264": 1.92}, "broken_bonds_angstrom": {"Hf172–O251": 2.86}}], "r²SCAN": [{"eV_higher": 0.13, "net_spin_moment_mu_B": 0, "new_bonds_angstrom": {"Zn50–O217": 2.13, "O91–Ga264": 2.15, "O131–Hf175": 2.7, "O136–Hf164": 2.69, "O136–O256": 1.52, "O185–Ga264": 1.89, "O225–Ga264": 1.91, "O234–Ga264": 2.01, "O241–Ga264": 1.93}}, {"eV_higher": 0.3, "net_spin_moment_mu_B": 0, "new_bonds_angstrom": {"O82–Hf152": 2.69, "O91–Ga264": 2.1, "O136–Hf164": 2.68, "O136–O256": 1.52, "O185–Ga264": 1.92, "O217–Ga264": 2.06, "O225–Ga264": 2.0, "O241–Ga264": 1.95}, "broken_bonds_angstrom": {"O136–Hf182": 2.83}}, {"eV_higher": 0.62, "net_spin_moment_mu_B": 0, "new_bonds_angstrom": {"O91–Ga264": 2.09, "O185–Ga264": 1.91, "O217–Ga264": 1.96, "O225–O234": 1.47, "O225–Ga264": 2.08, "O241–Ga264": 2.09, "O256–Ga264": 2.02}, "broken_bonds_angstrom": {"Hf145–O225": 3.3}}]}}, {"charge": "0", "formation_energy_eV": {"HSE06": 7.77, "HISS": 8.25, "r²SCAN": 7.81}, "in_HSE06": {"net_spin_moment_mu_B": 1, "atoms": [{"atom": "Ga264", "bonds_angstrom": {"O256": 1.896, "O185": 1.912, "O91": 2.007, "O225": 2.035, "O217": 2.056}, "iao_charge": 1.02}, {"atom": "O234", "bonds_angstrom": {"Hf176": 2.077, "Hf170": 2.142, "Hf150": 2.418}, "bond_angles_degrees": [89.9, 108.7, 141.7], "iao_charge": -0.47, "iao_charge_in_the_clean_stack": -0.8}], "new_bonds_angstrom": {"Zn59–O122": 2.14, "O91–Ga264": 2.01, "O185–Ga264": 1.91, "O217–Ga264": 2.06, "O225–Ga264": 2.04, "O256–Ga264": 1.9}, "largest_move_of_a_host_atom_angstrom": {"within 5 Å": 0.5, "beyond": 0.76}, "hirshfeld_spins": {"O234": 0.68, "O80": 0.13, "O225": 0.11}, "hyperfine_couplings_MHz": [{"atom": "O234", "isotope": "O-17", "isotropic": -51.9, "principal_values": [-284.1, 63.8, 64.7]}, {"atom": "O225", "isotope": "O-17", "isotropic": -37.5, "principal_values": [-77.1, -17.8, -17.5]}, {"atom": "O80", "isotope": "O-17", "isotropic": -22.0, "principal_values": [-67.3, 0.4, 0.9]}, {"atom": "O239", "isotope": "O-17", "isotropic": -6.3, "principal_values": [-17.2, -1.0, -0.8]}], "localised_orbitals": [{"eV": 2.0, "spin": "down", "filling": 0.0, "share_on_the_near_atoms": 0.78, "largest_shares": {"O234": 0.61, "O80": 0.12, "O225": 0.1}}], "included_correction_for_periodic_images_eV": 0.0, "near_atoms_angstrom": {"Ga264": [0.0, 0.0, 0.0], "O256": [1.77, 0.36, 0.59], "O185": [-0.99, 0.82, 1.41], "O91": [-0.32, -0.83, -1.8], "O225": [0.23, -1.98, 0.43], "O217": [0.42, 1.68, -1.11], "O241": [-2.68, 0.08, -1.0], "Zn46": [-0.46, -2.77, -1.25], "O234": [-1.68, -1.84, 1.83], "Hf162": [1.97, 2.41, -0.03], "Zn34": [1.34, -0.55, -2.88], "Ga9": [-1.75, 0.04, -2.71], "O78": [2.61, -1.33, -1.52], "Hf145": [2.33, -2.67, -0.01], "Hf176": [-2.35, -0.09, 2.73], "Zn32": [-2.82, 2.22, -0.81], "O254": [0.72, 3.46, 1.19], "Hf170": [-0.27, -3.43, 2.09], "Hf150": [-3.48, -3.46, 1.83]}}, "change of HSE06's formation energy in a cell of twice the area, eV": -0.03}, {"charge": "−1", "formation_energy_eV": {"HSE06": 8.3, "HISS": 9.17, "r²SCAN": 7.77}, "in_HSE06": {"net_spin_moment_mu_B": 0, "atoms": [{"atom": "Ga264", "bonds_angstrom": {"O185": 1.85, "O256": 1.865, "O225": 1.877, "O91": 1.941}, "bond_angles_degrees": [84.0, 99.0, 99.0, 114.6, 128.7, 129.2], "iao_charge": 1.05}, {"atom": "Zn37", "bonds_angstrom": {"O127": 1.943, "O117": 1.991, "O137": 2.002, "O220": 2.061}, "bond_angles_degrees": [96.0, 99.8, 107.3, 109.7, 112.3, 127.7], "iao_charge": 1.49, "iao_charge_in_the_clean_stack": 1.5}, {"atom": "O210", "bonds_angstrom": {"Hf175": 1.949, "Hf182": 2.133, "Hf158": 2.3}, "bond_angles_degrees": [92.3, 102.0, 149.5], "iao_charge": -0.78, "iao_charge_in_the_clean_stack": -0.84}, {"atom": "Zn59", "bonds_angstrom": {"O132": 1.986, "O124": 2.018, "O140": 2.032, "O122": 2.048}, "bond_angles_degrees": [87.0, 93.5, 101.7, 115.6, 127.9, 135.1], "iao_charge": 1.51, "iao_charge_in_the_clean_stack": 1.5}, {"atom": "O83", "bonds_angstrom": {"Ga9": 1.984, "In22": 2.097, "Zn34": 2.174, "In15": 2.293}, "bond_angles_degrees": [86.8, 93.4, 94.9, 100.7, 132.2, 137.3], "iao_charge": -0.93, "iao_charge_in_the_clean_stack": -0.93}, {"atom": "Hf182", "bonds_angstrom": {"O213": 1.976, "O136": 2.058, "O117": 2.084, "O210": 2.133, "O233": 2.164, "O199": 2.275}, "iao_charge": 1.55, "iao_charge_in_the_clean_stack": 1.56}, {"atom": "O192", "bonds_angstrom": {"Hf161": 2.003, "Hf167": 2.03, "Zn26": 2.035}, "bond_angles_degrees": [96.4, 106.4, 153.4], "iao_charge": -0.91, "iao_charge_in_the_clean_stack": -0.91}], "new_bonds_angstrom": {"Ga3–O67": 2.15, "Zn34–O83": 2.17, "Zn50–O217": 2.06, "Zn59–O122": 2.05, "O82–Hf152": 2.65, "O91–Ga264": 1.94, "Hf158–O210": 2.3, "O185–Ga264": 1.85, "O225–Ga264": 1.88, "O256–Ga264": 1.87}, "broken_bonds_angstrom": {"Zn37–O210": 3.11, "Zn59–O83": 2.57, "Hf182–O192": 2.92}, "largest_move_of_a_host_atom_angstrom": {"within 5 Å": 1.06, "beyond": 0.88}, "included_correction_for_periodic_images_eV": 0.01, "near_atoms_angstrom": {"Ga264": [-0.02, -0.21, 0.26], "O91": [-0.36, -0.66, -1.59], "O256": [1.68, 0.5, 0.59], "O185": [-1.01, 0.86, 1.4], "O225": [0.4, -2.04, 0.42], "O217": [0.93, 2.16, -1.66], "Zn46": [-0.38, -2.73, -1.26], "O234": [-1.68, -1.79, 1.81], "O241": [-2.84, 0.28, -1.15], "Zn34": [1.3, -0.51, -2.86], "Ga9": [-1.69, 0.14, -2.71], "Hf162": [2.06, 2.48, -0.07], "O78": [2.56, -1.3, -1.5], "Hf145": [2.41, -2.68, 0.0], "Hf176": [-2.38, -0.19, 2.73], "O254": [0.75, 3.43, 1.17], "Zn32": [-2.87, 2.3, -0.83], "Hf161": [3.23, 0.07, 2.0], "Zn26": [3.79, 0.15, -1.18], "O83": [-0.36, -0.04, -4.17], "O136": [3.53, 2.02, 1.21], "O127": [3.57, 2.05, -1.52], "O199": [-3.99, 0.67, 1.79], "Hf167": [-4.43, -0.22, -0.03], "O192": [4.65, -0.23, 0.63], "O122": [-3.0, -0.57, -3.94], "O117": [-4.79, 2.02, -0.27], "O233": [4.52, 1.26, 3.23], "In15": [0.89, 1.35, -5.49], "In22": [-0.11, -1.49, -5.67], "Zn59": [-2.41, 0.31, -5.69], "Hf182": [-5.5, 2.37, 1.65], "Zn37": [5.3, 2.89, -1.82], "O137": [-5.13, 1.91, -3.47], "O210": [4.92, 4.29, 0.93], "O213": [-4.7, 3.65, 2.93], "O132": [-2.66, 2.28, -5.79], "O140": [-0.68, 0.35, -6.77], "Hf175": [5.24, -5.19, -0.24], "O220": [5.14, 4.9, -2.22], "O124": [-3.46, -1.12, -6.65], "Hf158": [5.11, 5.24, 3.02]}}, "change of HSE06's formation energy in a cell of twice the area, eV": 0.09, "higher_forms_without_the_electronic_search": {"HSE06": [{"eV_higher": 0.27, "net_spin_moment_mu_B": 0, "new_bonds_angstrom": {"Ga3–O67": 2.17, "Zn59–O122": 2.12, "O82–Hf152": 2.67, "O91–Ga264": 2.02, "O185–Ga264": 1.91, "O217–Ga264": 2.09, "O225–Ga264": 2.0, "O256–Ga264": 1.89}}], "r²SCAN": [{"eV_higher": 0.05, "net_spin_moment_mu_B": 0, "new_bonds_angstrom": {"Zn59–O122": 2.13, "O82–Hf152": 2.69, "O91–Ga264": 2.03, "O185–Ga264": 1.92, "O217–Ga264": 2.09, "O225–Ga264": 2.0, "O256–Ga264": 1.9}}]}}], "to_add_to_HSE06's_formation_energies_eV": {"with Hf from amorphous HfO₂ that is in equilibrium with the element O": -10.39}, "agreement_of_the_functionals": {"formation_energies_of_one_sign": "3 of 3"}, "run_times": ["r²SCAN relaxation in our DFT code, 16 runs (263 atoms): 108 to 2,897 s each on 16 vCPUs (AMD EPYC, Intel Xeon, Intel Xeon 6975P-C, Intel Xeon Platinum 8488C).", "search of the defect's forms with the learned potential PET-MAD, 2 runs (263 atoms): 237 to 291 s each on 16 vCPUs (AMD EPYC).", "r²SCAN single point with a search for lower states in our DFT code (263 atoms): 173 s on 32 vCPUs (AMD EPYC).", "r²SCAN rough single points on the proposed forms in our DFT code, 4 runs (263 atoms): 133 to 333 s each on 16 vCPUs (AMD EPYC).", "relaxations with a learned potential, and not DFT, 6 runs (263 atoms): 9 to 20 s each on one shared H100.", "r²SCAN single point with a search for lower states in our DFT code, 4 runs (263 atoms): 19 to 28 s each on one H100.", "r²SCAN relaxation in our DFT code, 5 runs (263 atoms): 16 to 39 s each on one H100.", "HSE06 relaxation in our DFT code, 2 runs (263 to 526 atoms): 42 to 44 s each on one H200.", "HSE06 single point with a search for lower states in our DFT code (263 atoms): 1,211 s on 32 vCPUs (AMD EPYC).", "HSE06 relaxation in our DFT code, 8 runs (263 to 526 atoms): 28 to 196 s each on one H100.", "HSE06 single point with a search for lower states in our DFT code, 4 runs (263 atoms): 67 to 76 s each on one H100.", "HISS single point with a search for lower states in our DFT code, 3 runs (263 atoms): 81 to 115 s each on one H100.", "HISS single point with a search for lower states in our DFT code (263 atoms): 1,617 s on 32 vCPUs (AMD EPYC).", "TASK single point with a search for lower states in our DFT code, 3 runs (263 atoms): 174 to 529 s each on 32 vCPUs (AMD EPYC, Intel Xeon).", "TASK single point with a search for lower states in our DFT code (263 atoms): 25 s on one H100."]}